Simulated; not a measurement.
{"property": "capture of carriers at a defect's level", "host": "wurtzite GaN", "formula": "GaN", "space_group": "P6_3mc", "defect": "Be on a site of Ga next to P on a site of N", "symbol": "Be_Ga–P_N", "level": "(+1/0)", "series": ["Capture at the levels of Be_Ga–P_N in wurtzite GaN", "Capture at the (+1/0) level of Be_Ga in wurtzite GaN, alone and with a neighbouring defect", "Capture at the (+1/0) level of P_N in wurtzite GaN, alone and with a neighbouring defect"], "method": "Every value is calculated by DFT, and not measured, in our plane-wave PAW DFT code. Each is under its method's name: the screened hybrid HSE06; DD-r²SCAN, which is r²SCAN with a share of 1/ε∞ = 0.184 of unscreened exact exchange; the middle-range hybrid HISS; or plain r²SCAN, whose gap is too narrow. The cell has 156 sites, on r²SCAN's lattice, with one mean-value k-point and smooth cutoffs centred on 480 eV (HSE06 and HISS) and 510 eV (DD-r²SCAN and r²SCAN). Each charge's start came from a search of many sites, shapes and spins in r²SCAN and HSE06, on an earlier build. HSE06 relaxed those starts. To find two states that a downhill path joins, one charge's structure is then given the other charge and relaxed. Each method relaxed both states at those spins, and followed each along the line through the minima, with closed shells kept unpolarised. Lower electronic states were searched for at both minima's structures, and not at the other points. The points take a looser SCF tolerance than the default, which moved a test's energy by under 0.2 meV. Where the carrier leaves its orbital on the defect, the difference of the two curves is extended as a straight line. Levels have Kumagai and Oba's correction (Phys. Rev. B 89, 195205), and count from that method's own band edges. The ions beyond the cell are added, as a second vibration that a point charge displaces, to the relaxation energies, Huang–Rhys factors, light, barriers and cross-sections. Cross-sections follow Alkauskas, Yan and Van de Walle (Phys. Rev. B 90, 075202), on each method's anharmonic curves. All take HSE06's electron–phonon coupling with the bands within 26 meV of the edge, uncorrected for the cell's charge, and a point charge's Sommerfeld factor at HSE06's harmonic mean mass. That analysis is by our own code. There is no spin–orbit coupling, dispersion term, vibrational entropy or narrowing of the gap by vibrations.", "lab_check": {"result": "This kind missed most of the marks that were set before it was compared with measurements. Only its levels passed. The figures are HSE06's, mostly for Si, Ge and GaN, and no gate oxide or silicon nitride was checked.", "levels": "Passed in HSE06 and DD-r²SCAN, and missed in the other two. 55 of 57 were found, and missed by 0.13 eV on average (10% of the gap), and by up to 0.67. DD-r²SCAN's missed by 0.13, HISS's by 0.18 and r²SCAN's by 0.28. Differences within a host missed by 0.14 eV, which is 90% of their mean size, though those over 0.2 eV had the right sign in 93% of pairs. The only three in oxides (Ga₂O₃ and ZnO) were all about 0.4 eV too shallow (34 to 71% of their depth). HSE06's gaps of GaN and AlN are 8% too narrow, and the other hybrids' 5 to 16% too wide. Oxides' gaps may be further off.", "relaxation_energies": "Missed. 20 were too large by 0.17 eV on average (53% of the measured mean), as an offset and not a factor, and the other hybrids' were larger still. In GaN about 0.07 eV of that comes from how the measured ones are defined. Changes within a host were good to 28%, and those over 0.1 eV had the right sign in 96% of pairs. Ten phonon energies were 37% too low, largely as they leave out the ions beyond the cell.", "light": "Missed. All 16 energies were too low, by 0.45 eV on average (17%; DD-r²SCAN's missed by 12% and HISS's by 11%) and by up to 1.3 in ZnO, though changes over 0.2 eV within a host all had the right sign. Ten widths in GaN were within 11% on average, but their order was unreliable.", "cross_sections": "Missed badly. 30 of 44 got a value. The 16 that release under three times their relaxation energy were off by a median factor of 10, and by up to 10⁵. The other 14 were off by a median factor of about 6,000, and by up to 10¹⁰ or more, nearly all too low, as were all 7 at attractive centres.", "barriers": "Missed. The cross-sections' own had a value for only 11, which missed by 0.02 eV on average, or as much as their size. Of the 16 classical barriers on the curves, 8 were under 0.1 eV, and the rest were 0.12 to 2.3 eV. So a high barrier or a small cross-section here doesn't show that the real capture is slow."}, "known_error": "A random sample, of 69 levels of 25 defects, was repeated in HSE06 in a cell about twice as large, at one k-point. In gaps over 2 eV the levels moved by 0.3% of the gap on average, the relaxation energies by 1.5% of their mean and the barriers by 5% of theirs. In narrower gaps those were 1.3%, 7% and 27%, the last mostly in a few cases. Cross-sections typically moved under twofold, but at worst by over 10⁵ (in Ge). By the later, fuller set of those repeats, about one in nine distances between the minima, and one in seven Huang–Rhys factors, moved by 10% or more. Searching 26 crossings in all coordinates changed their barriers by about 20% of their mean, and lowered 5 by over 0.1 eV. In a small cell, VASP's HSE06 repeated 172 sums of the two relaxation energies to 0.3% of their mean in the wider gaps, and to 0.5% in the narrower. In one more it ended in another electronic state, and was 55% higher. A barrier that rests on an extended curve is rough. Searching 61 defects again, with three times the random moves, found a lower state at 7 of their 183 stable charges (4%).", "definitions": "Q is the mass-weighted distance along the straight line from the higher charge's minimum (x = 0) to the lower's (x = 1). A charge's relaxation energy is its energy at the other's structure above its own minimum. Its phonon energy is from the cell's curvature along Q about that minimum, and its Huang–Rhys factor counts the phonons in its relaxation. A barrier on the curves is the least classical energy at which the two states meet, with the carrier at its band's edge. Tunnelling or a crossing off the line can make a real activation energy far lower, and a repulsive centre's field adds to it. Marcus's is (released − λ)²/4λ, for the mean relaxation energy λ, where the two are within twofold. A capture is inverted if it releases more than the final charge's relaxation energy. Light's energies are vertical ones, between the level and that band's edge. They're given where they lie in the gap and both charges keep the carrier on the defect, and don't show that it glows. A width is at half height, for a Gaussian. It takes one vibration along the line for all those in the cell, and so is narrower than they would give wherever soft and stiff ones both take part. A cross-section is for direct capture by many phonons alone, into one final structure, and is the coefficient over √(3kT/m), with the density-of-states mass. It leaves out capture through excited or hydrogen-like states, other vibrations, Auger capture and light, so a real one can be far larger. The carrier is taken to be in its band, though many oxides trap holes by themselves. A host's atom between the sites, with an empty site beside it, has sometimes just swung aside by about 1 Å, with its bonds whole. A small v is a vacancy.", "notes_with_values_in_HSE06_unless_they_name_another_method": ["Some of these results are doubtful; see the notes after them."], "band_gap_eV": {"HSE06": 3.21, "DD-r²SCAN": 3.69, "HISS": 4.06, "r²SCAN": 2.36}, "level_above_valence_band_eV": {"HSE06": 0.82, "DD-r²SCAN": 0.88, "HISS": 1.14, "r²SCAN": 0.08}, "distance_between_the_minima_u½Å": {"HSE06": 5.49, "DD-r²SCAN": 5.6, "HISS": 5.79, "r²SCAN": 5.3}, "longest_move_of_an_atom_Å": {"HSE06": 0.73, "DD-r²SCAN": 0.74, "HISS": 0.77, "r²SCAN": 0.72}, "part_of_each_relaxation_energy_from_ions_beyond_the_cell_eV": 0.14, "states": [{"charge": 1, "net_spin_μB": 0, "structure_in_HSE06": "One Be lies 0.54 Å from a 4-fold site of Ga, with 3 N at 1.68 to 1.73 Å and 1 P at 2.14 Å. One P lies 0.56 Å from a 4-fold site of N, with 1 N at 1.86 Å, 1 Be at 2.14 Å and 3 Ga at 2.24 to 2.53 Å. Those two atoms are 2.14 Å apart. Of the host's other atoms, these have drawn apart: Ga–N from 1.95 to 2.93 Å.", "relaxation_energy_eV": {"HSE06": 0.87, "DD-r²SCAN": 0.81, "HISS": 1.19, "r²SCAN": 0.3}, "phonon_energy_meV": {"HSE06": 46, "DD-r²SCAN": 45, "HISS": 49, "r²SCAN": 41}, "Huang_Rhys_factor": {"HSE06": 17.0, "DD-r²SCAN": 16.0, "HISS": 23.0, "r²SCAN": 5.3}}, {"charge": 0, "net_spin_μB": 1, "structure_in_HSE06": "One Be lies 0.46 Å from a 4-fold site of Ga, with 3 N at 1.73 to 1.74 Å and 1 P at 2.25 Å. One P lies on a 4-fold site of N, with 3 Ga at 2.24 to 2.25 Å and 1 Be at 2.25 Å. Those two atoms are 2.25 Å apart.", "relaxation_energy_eV": {"HSE06": 2.3, "DD-r²SCAN": 2.47, "HISS": 2.61, "r²SCAN": 2.3}, "phonon_energy_meV": {"HSE06": 44, "DD-r²SCAN": 45, "HISS": 47, "r²SCAN": 44}, "Huang_Rhys_factor": {"HSE06": 50.0, "DD-r²SCAN": 53.0, "HISS": 54.0, "r²SCAN": 50.0}}], "electron_capture": {"reaction": "Be_Ga–P_N(+1) + e⁻ → Be_Ga–P_N(0)", "centre": "attractive", "energy_released_eV": {"HSE06": 2.4, "DD-r²SCAN": 2.81, "HISS": 2.92, "r²SCAN": 2.29}, "barrier_rests_on_an_extended_curve_in": "HSE06, DD-r²SCAN and r²SCAN", "barrier_on_the_curves_eV": {"HSE06": 0.0, "DD-r²SCAN": 0.05, "HISS": 0.06, "r²SCAN": 0.0}, "emitted_light_eV": {"HSE06": 0.1, "DD-r²SCAN": 0.34, "HISS": 0.32}, "absorbed_light_that_frees_the_carrier_eV": {"DD-r²SCAN": 3.61}, "doubts_on_the_cross_section": "An attractive centre often captures much faster through its hydrogen-like states.", "direct_multiphonon_cross_section_at_300_K_cm²": {"HSE06": 7.6e-15, "DD-r²SCAN": 2e-15, "HISS": 2.3e-15, "r²SCAN": 6.7e-15}, "its_range_among_the_hybrids_in_decades": 0.6, "in_HSE06": {"coupling_eV_per_u½Å": 0.0056, "coupling_taken_at": "Be_Ga–P_N(0)", "Sommerfeld_factor_at_300_K": 7.4, "coefficient_at_300_K_cm³_per_s": 2e-07, "cross_section_cm²": {"150 K": 1.6e-14, "450 K": 4.8e-15}, "its_activation_energy_near_300_K_eV": -0.03}}, "hole_capture": {"reaction": "Be_Ga–P_N(0) + h⁺ → Be_Ga–P_N(+1)", "centre": "neutral", "energy_released_eV": {"HSE06": 0.82, "DD-r²SCAN": 0.88, "HISS": 1.14, "r²SCAN": 0.08}, "barrier_rests_on_an_extended_curve_in": "r²SCAN", "barrier_on_the_curves_eV": {"HSE06": 0.0, "DD-r²SCAN": 0.01, "HISS": 0.0, "r²SCAN": 0.09}, "emitted_light_eV": {"DD-r²SCAN": 0.08}, "absorbed_light_that_frees_the_carrier_eV": {"HSE06": 3.12, "DD-r²SCAN": 3.35, "HISS": 3.74}, "doubts_on_the_cross_section": "A value over 3.2e-14 cm² passes what s-wave scattering allows at 300 K, so it only shows that the capture is very fast.", "direct_multiphonon_cross_section_at_300_K_cm²": {"HSE06": 1.5e-13, "DD-r²SCAN": 8.5e-14, "HISS": 1.5e-13, "r²SCAN": 2.7e-15}, "its_range_among_the_hybrids_in_decades": 0.2, "in_HSE06": {"coupling_eV_per_u½Å": 0.029, "coupling_taken_at": "Be_Ga–P_N(+1)", "Sommerfeld_factor_at_300_K": 1.0, "coefficient_at_300_K_cm³_per_s": 1.5e-06, "cross_section_cm²": {"150 K": 2e-13, "450 K": 1.1e-13}, "its_activation_energy_near_300_K_eV": -0.01}}, "agreement_between_methods": {"the_level_lies": {"in the gap's lower half": "HSE06, DD-r²SCAN, HISS and r²SCAN"}, "the_lower_barrier_on_the_curves_is": {"neither, within 0.05 eV or both too high": "HSE06 and DD-r²SCAN", "the hole's": "HISS", "the electron's": "r²SCAN"}, "the_electron's_capture_is": {"inverted": "HSE06, DD-r²SCAN and HISS", "not inverted": "r²SCAN"}, "the_hole's_capture_is": {"not inverted": "HSE06, HISS and r²SCAN", "inverted": "DD-r²SCAN"}, "range_of_λ_among_the_hybrids_as_percent_of_its_mean": 18}, "atoms_in_HSE06": {"orbital_that_takes_the_carrier": "By Löwdin's projections at x = 0.43 and one k-point, which can make like atoms differ, it has 37% on P1 (mostly p), 22% on N3 (mostly p) and 6% on Ga3 (mostly p), and 4% on the half of the atoms that is furthest from the defect.", "bonds_and_near_distances_that_change_most_Å_from_+1_to_0": ["N3–P1 1.857 → 2.989", "Ga6–N3 2.926 → 1.956", "Ga3–P1 2.525 → 2.241", "Be1–P1 2.139 → 2.251", "Ga4–N3 2.055 → 1.966", "N3–Ga5 2.045 → 1.962"], "columns": "atom | place at x = 0, in Å from the defect's middle | move to x = 1, in Å | moments at x = 0 and 1, in μB | Bader charges likewise", "nearest_atoms": ["Be1 | 0.65 0.69 0.50 | 0.12 -0.18 -0.12 | 0.00 0.05 | 1.69 1.70", "P1 | -0.65 -0.69 -0.50 | -0.42 0.15 0.09 | 0.00 0.44 | -0.35 -0.93", "N1 | 0.45 2.13 -0.35 | -0.01 -0.08 -0.02 | 0.00 0.07 | -1.85 -1.81", "N2 | 0.44 0.38 2.14 | 0.00 -0.05 -0.07 | 0.00 0.07 | -1.85 -1.81", "N3 | 1.21 -0.65 -0.44 | 0.72 0.11 0.07 | 0.00 0.07 | -1.82 -1.81", "Ga1 | -1.19 -2.72 0.30 | 0.03 0.05 0.01 | 0.00 0.03 | 1.51 1.52", "Ga2 | -1.19 -0.62 -2.68 | 0.02 0.02 0.03 | 0.00 0.02 | 1.53 1.53", "Ga3 | -2.79 0.41 0.28 | -0.17 0.03 0.03 | 0.00 0.03 | 1.56 1.52", "Ga4 | 1.85 -0.60 -2.40 | 0.12 0.01 0.06 | 0.00 0.00 | 1.68 1.69", "Ga5 | 1.84 -2.47 0.23 | 0.12 0.07 -0.01 | 0.00 0.00 | 1.68 1.69", "Ga6 | 3.80 0.47 0.32 | -0.21 -0.16 -0.10 | 0.00 0.01 | 1.61 1.67"]}, "curves_in_HSE06": {"columns": "x | Q in u½Å | the cell's energy in eV above its own minimum, of Be_Ga–P_N(+1) | of Be_Ga–P_N(0). Brackets mark a point that the curve leaves out, as one charge's electrons are changing their state there or before it, and a dash one that wasn't obtained.", "points": ["-0.40 | -2.19 | 2.686 | –", "-0.32 | -1.78 | 1.465 | (4.140)", "-0.24 | -1.30 | 0.624 | (3.244)", "-0.19 | -1.04 | 0.352 | (2.919)", "0.00 | 0.00 | 0.000 | 2.156", "0.14 | 0.78 | 0.094 | 1.750", "0.29 | 1.57 | 0.278 | 1.354", "0.43 | 2.35 | 0.463 | 0.972", "0.57 | 3.14 | 0.599 | 0.627", "0.71 | 3.92 | 0.664 | 0.332", "0.86 | 4.70 | 0.678 | 0.103", "1.00 | 5.49 | 0.726 | 0.000", "1.18 | 6.46 | 1.091 | 0.271", "1.25 | 6.88 | 1.475 | 0.635", "1.35 | 7.43 | 2.306 | 1.453", "1.44 | 7.92 | 3.522 | 2.666"]}, "host_crystal": {"primitive_cell_Å": ["3.1839 0.0000 0.0000", "-1.5920 2.7574 0.0000", "0.0000 0.0000 5.1846"], "supercell_matrix": [[3, -1, 1], [-2, -3, 2], [1, -2, -2]], "nearest_image_Å": 12.6, "means_over_directions_in_r²SCAN": {"optical_permittivity": 5.43, "static_permittivity": 9.95, "mean_longitudinal_optical_phonon_meV": 91}, "masses_of_one_band_and_valley_in_HSE06": {"electron": {"density_of_states": 0.2, "harmonic_mean": 0.2}, "hole": {"density_of_states": 1.4, "harmonic_mean": 0.51}}}, "notes_on_the_results": {"notes_with_values_in_HSE06_unless_they_name_another_method": ["In HSE06, DD-r²SCAN and HISS an atom moves by over 0.6 Å, so one straight vibration describes the change only roughly.", "In r²SCAN the relaxation energy of Be_Ga–P_N(+1) is from a calculated point that the curves leave out, where the carrier has partly spread. The extended curve passes above it, at 0.33 eV, since the spreading lowers that point and the extension can overshoot, so the hole's barrier is rough.", "In r²SCAN the curves leave out one or more points at or between the minima, from where the energy or slope breaks from their trend, so barriers beyond that are less sure.", "In r²SCAN a curve has a hump between the minima, so the straight line is a poor path, and its barriers, phonon energies and cross-sections may be far off."]}, "run_times": ["HSE06 relaxation and search for lower electronic states in our DFT code, 3 runs (156 atoms): 20 to 29 s each on one H100.", "HSE06 in our DFT code: both charges' relaxations, the points of both curves, and the searches for lower electronic states (156 atoms): 272 s on one H100.", "HSE06 relaxation of the perfect supercell, and band edges in the primitive cell, in our DFT code (156 atoms): 19 s on one H200.", "HSE06 electron–phonon couplings with the band edges in our DFT code (156 atoms): 118 s on one H100.", "DD-r²SCAN in our DFT code: both charges' relaxations, the points of both curves, and the searches for lower electronic states (156 atoms): 335 s on one H100.", "DD-r²SCAN relaxation of the perfect supercell, and band edges in the primitive cell, in our DFT code (156 atoms): 17 s on one H200.", "HISS in our DFT code: both charges' relaxations, the points of both curves, and the searches for lower electronic states (156 atoms): 398 s on one H100.", "HISS relaxation of the perfect supercell, and band edges in the primitive cell, in our DFT code (156 atoms): 28 s on one H200.", "r²SCAN in our DFT code: both charges' relaxations, the points of both curves, and the searches for lower electronic states (156 atoms): 968 s on 32 vCPUs (Intel Xeon 6975P-C).", "r²SCAN relaxation of the perfect supercell, and band edges in the primitive cell, in our DFT code (156 atoms): 12 s on one H200."]}